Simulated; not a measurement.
{"formula": "Ca2V3O8", "space_group": "C2/m", "property": "orbital make-up of the electronic states", "method": {"name": "r²SCAN+U (U = 1 eV on V), with Löwdin's projections of the states", "program": "our DFT code", "known_error": "In our tests on eleven compounds of Cr to Ni, VASP's U, which acts on other orbitals than our DFT code's, gave the d states 1 to 9 points more of the valence edge, in one made the lowest empty state another band's, and moved the d states' centre up by up to 0.4 eV and the anion's p down by up to 0.6 in the five where those were compared, while another choice of orbitals often changes a share by 10 to 60% of itself."}, "notes": ["Our DFT code projects the states on free atoms' orbitals, made orthogonal by Löwdin's method, and our own script averages over energy, so counts and shares are approximate.", "A shell's centre is the mean energy of the middle 80% of its filled states, over all its element's atoms, and its marks are the means around their 10% and 90% points. Its count includes its share of the bonds, so a formally empty shell has one too.", "What a shell has below the lowest energy that is counted, as in the 2s bands of N, O and F, is left out, so its count can be short.", "Energies are from the valence-band top, and states are counted down to −12 eV. A shell may have gaps between its marks, so its centre is a mean and needn't be a level. Weight in a distant band can pull a mark far out, and the centre too.", "The U lowers the filled states of the shell that it acts on and raises the empty ones, so these figures depend on its size.", "The shares of the highest filled and the lowest empty state are means over any states that are degenerate with them. Those within 0.3 eV can differ, since a flatter band nearby can outweigh that state.", "The rest of the states lies in shells that aren't named, such as most elements' outer s, or in no orbital, as between the atoms. Most metals' empty p shells aren't projected on, so their neighbours' counts and shares take in part of that weight.", "The empty d shell of Ca is projected on for the shares, and not for the counts.", "The d shell of Ca is wide enough to take in part of the neighbours' states, so its weight in the filled states can be too high.", "The remaining notes are on the crystal's structure and ground state.", "r²SCAN+U can choose the wrong magnetic order, or give one to a crystal that really has none.", "A U can give moments to a compound with one d electron that really has none, as it does the metal SrVO₃, and VO₂, whose ions really pair."], "caution": "The crystal's structure or ground state is in some doubt; see the notes after the results.", "values": {"filled_shells": {"V 3d": {"electrons_per_atom": 2.9, "centre_eV": -3.58, "lower_mark_eV": -5.6, "upper_mark_eV": -0.2}, "O 2p": {"electrons_per_atom": 5.0, "centre_eV": -3.68, "lower_mark_eV": -5.4, "upper_mark_eV": -2.0}}, "shares_within_0.3_eV_of_the_valence_band_top_percent": {"V 3d": 73, "O 2p": 24, "Ca 3d": 1, "the rest": 2}, "shares_within_0.3_eV_of_the_conduction_band_bottom_percent": {"V 3d": 76, "O 2p": 20, "Ca 3d": 2, "the rest": 2}, "shares_of_the_highest_filled_state_percent": {"V 3d": 69, "O 2p": 29, "the rest": 2}, "shares_of_the_lowest_empty_state_percent": {"V 3d": 78, "O 2p": 18, "Ca 3d": 3, "the rest": 1}, "other_spins_edge_below_the_valence_band_top_eV": 1.67, "other_spins_edge_above_the_conduction_band_bottom_eV": 0.67, "top_and_bottom_have_opposite_spins": false}, "structure": {"cell": {"a": 11.136, "b": 6.189, "c": 4.872, "beta": 111.26}, "sites": [["Ca", "4i", 0.2758, 0, 0.8403], ["V", "2a", 0, 0, 0], ["V", "4h", 0, 0.2707, 0.5], ["O", "4i", 0.0996, 0, 0.3934], ["O", "4i", 0.3975, 0, 0.5455], ["O", "8j", 0.1039, 0.2183, 0.8866]], "relaxed_in": "r²SCAN+U (U = 1 eV on V)", "starting_structure": "a calculated one from the Materials Project"}, "ground_state": {"method": "r²SCAN+U", "program": "our DFT code", "energy_above_hull_meV_per_atom": 23, "magnetic_order": "ferromagnetic", "kind_of_order_is_decided_in_this_method": false}, "notes_on_the_results": {"notes": ["The remaining notes are on the crystal's structure and ground state.", "The magnetic order is undecided, since the lowest states are too close to rank with confidence.", "The gap depends on the order: in r²SCAN+U and on the same k-points, another state, with opposed spins and no net moment, has a gap that is 0.08 eV wider.", "The electrons with a U may settle in several states, and this is the lowest that a search found in this cell."]}, "run_times": {"this_property": ["Our DFT code, r²SCAN+U single point with density of states, 2 runs (13 atoms, 252 k-points, 1,452-point k-mesh for the density of states, spin-polarised): 61 to 66 s each on 16 vCPUs (AMD EPYC).", "Of these, the runs added for the analysis of the shells (methods run: r²SCAN+U) used 16 vCPU-minutes.", "Of these, the runs added for the analysis of the band edges (methods run: r²SCAN+U) used 18 vCPU-minutes.", "A calculation may also rest on runs that weren't added for it."]}}